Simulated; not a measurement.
{"film": "amorphous In–Ga–Zn oxide (In:Ga:Zn = 1:2:1)", "defect": "an oxygen vacancy", "method": "Plane-wave PAW DFT in VASP 6.6.1, with the potentials In_d, Ga_d_GW, Zn, O and H, at 450 eV, in a periodic amorphous cell of about 72 metal atoms, made self-consistent at the one k-point (¼, ¼, ¼). Each run begins with a rough one in PBEsol, which in a charged cell gives a BRMIX warning, as it starts from neutral atoms. Every run is a single point at a structure that r²SCAN relaxed in our DFT code, in a cell that a learned potential had quenched. A defect's structure is a minimum from a search about one site. It needn't be the lowest there, nor its charge the stable one. The cell has one defect for about 100 O, and a uniform background cancels any charge. Its O are matched to the perfect film's by the least movement, which also names any vacant site, and a distance from the defect is from the nearest of that site and its H. r²SCAN and LAK are meta-GGAs, and HSE06 is a screened hybrid. A shift is a core electron's binding energy, as XPS sees it, less its element's mean in the perfect cell. An initial-state shift has no hole, and is that of the depth of r²SCAN's 1s level, for the metals too. A shift with the hole comes from the cost in total energy of taking an electron from one atom's O 1s, In 3d, Ga 2p or Zn 2p shell and out of the cell, while the valence electrons relax, without spin, and the atoms and the other core electrons are held. That cost less the 1s level's depth is set against its mean over eight O, or two atoms of that metal, drawn at random from the perfect cell, and the difference is added to the initial-state shift. A defect's cell is aligned with the perfect one on the levels of the half of the atoms that lie furthest from the defect. The atoms described are any hydroxyl's O, the nearest metal to any H on metal and, where electrons are trapped, the nearby metal or pair of metals whose spheres gain most s electrons in r²SCAN. Beside an H, those must also match the metals that hold the electrons in our DFT code. If that leaves no O or no metal, the most changed one is added, which is that within 4 Å whose 1s level the defect moves most, up or down. In, Ga and Zn count as bonded to O within 2.65, 2.35 and 2.5 Å, and to H within 2.45, 2.2 and 2.25, and H to O within 1.3.", "film's_making": "The film is modelled by 8 cubic, periodic and stoichiometric cells of 171 atoms, with no surface and no hydrogen of their own. A learned potential cooled each from a melt, at 10 K/ps from 1,900 to 700 K, at no pressure. r²SCAN relaxed the cells to zero pressure, though a cube keeps a shear stress of about 1 GPa, and aged them: it put a vacancy (neutral, and +2) or a proton at each O, or a hydride beside each metal atom, relaxed, undid that and relaxed again, and kept any form that was over 0.04 eV lower with no O–O or metal–metal bond. A wider search can still find lower ones. A sputtered or ALD film isn't made so, and its structure may differ.", "known_errors": "An initial-state shift can have the wrong sign beside a defect: in our first 450 or so defects, r²SCAN's hole added 0.4 to 1.0 eV at a hydroxyl, and took 0.3 to 1.0 eV from a metal with trapped electrons, 0.2 ± 0.1 from a hydride's metal and 0.1 ± 0.2 from an O beside a vacancy. Beside a charged defect that was alone, with no free carriers, the shifts would be roughly 0.2 eV higher for each positive charge and lower for each negative one, which can be 100% of them, and that isn't added. The few drawn atoms leave the zero of the shifts with a hole unsure by about 0.04 eV, or 8% of a shift of 0.5 eV. In five defects' cells, a cutoff of 600 eV or four k-points moved r²SCAN's shifts by at most 0.01 eV, or 2% of their mean size. Between gases, such shifts were within about 5% of those of PySCF with all electrons, though each metal had only two or three gases. No larger cell was tried, and no second code has repeated a film.", "lab_check": "Against hydroxyls' measured O 1s shifts in eight crystalline hydroxides and oxyhydroxides, r²SCAN's were 14% (0.16 eV) off on average, mostly too small, which passes our bar of 25%. LAK's and HSE06's were 12% off. In amorphous InGaZnO₄, ZnGa₂O₄ and ZnAl₂O₄, seven separations of O 1s from a metal's line, less the same in that metal's own oxide, were 92% (0.23 eV) off in r²SCAN, which misses that bar, though the sources themselves scatter by 0.1 to 0.3 eV. The shifts of metal–metal bonds in GaSe and InSe had the right sign and were 33% too small, but are too few for a test. No shift at a vacancy or a hydride was checked.", "series": "XPS shifts: oxygen vacancies in amorphous In–Ga–Zn oxide (In:Ga:Zn = 1:2:1)", "cell": {"name": "cell 6, site 161", "atoms_with_no_defect": "In18 Ga36 Zn18 O99", "side_Å": 13.02, "film's_density_g/cm³": 5.66}, "charge": "+2", "metals_about_the_vacant_site_in_the_perfect_film": "InGaZn", "atoms_within_4_Å_of_the_defect_or_described_below,_by_their_numbers_in_this_cell,_xyz_in_Å": "the vacant site: 0.00 0.00 0.00; Zn 59: -0.30 -0.84 2.22; Ga 32: -2.32 1.29 -0.89; O 79: -0.04 0.90 2.72; In 15: 2.83 -0.26 -0.44; O 80: 2.11 1.33 -1.59; O 96: -0.80 2.10 -1.94; O 72: 1.97 -1.93 -1.29; Ga 18: -0.51 2.40 1.82; O 78: -1.85 2.46 0.50; O 92: 2.65 -0.17 1.66; Ga 37: 0.69 1.36 -2.84; O 142: 0.89 -2.26 2.23; O 102: -2.52 0.05 -2.33; O 85: -2.08 -1.45 2.38; O 143: 0.62 3.43 0.77; O 94: 0.53 -0.34 -3.54; O 74: -3.58 0.36 0.22; Ga 20: 0.96 -2.01 -2.84; O 161: -0.80 -2.43 -2.56", "atoms": [{"line": "O 1s of atom 79", "is": "the most changed O within 4 Å", "neighbours_(and_how_many_O_each_metal_has)": "Ga at 1.81 Å (4 O), Zn at 1.83 Å (3 O), Zn at 1.96 Å (4 O)", "from_the_defect_Å": 2.87, "in_the_perfect_film": "Ga at 1.80 Å (4 O), Zn at 1.90 Å (4 O), Zn at 1.93 Å (4 O)", "moved_from_there_Å": 0.14, "initial-state_shift_in_r²SCAN_eV": 0.32, "of_which_the_change_from_the_perfect_film_eV": 0.69, "shift_with_the_hole_eV": {"r²SCAN": 0.48, "LAK": 0.46, "HSE06": 0.48}}, {"line": "Zn 2p of atom 59", "is": "the most changed metal within 4 Å", "neighbours": "O at 1.83, 1.86 and 1.90 Å; nearest metal Ga at 3.10 Å", "from_the_defect_Å": 2.39, "in_the_perfect_film": "O at 1.93, 1.94, 1.95 and 1.97 Å; nearest metal Ga at 3.10 Å", "moved_from_there_Å": 0.47, "initial-state_shift_in_r²SCAN_eV": 0.95, "of_which_the_change_from_the_perfect_film_eV": 1.41, "shift_with_the_hole_eV": {"r²SCAN": 0.86, "LAK": 0.83, "HSE06": 0.92}}], "other_atoms_within_4_Å": {"columns": "the atom (and its neighbours), its distance from the defect in Å, its initial-state shift in r²SCAN, and the change in that from the perfect film, in eV", "rows": ["Ga 32 (5 O) 2.79 0.46 0.19", "In 15 (4 O, was 5 O) 2.88 1.05 0.40", "O 80 (InGa2) 2.96 0.92 0.35", "O 96 (InGa2Zn) 2.97 0.53 0.25", "O 72 (InGaZn) 3.05 0.62 0.38", "Ga 18 (4 O) 3.06 -0.12 0.06", "O 78 (InGa2, was In2Ga2) 3.12 0.09 -0.11", "O 92 (InGa2) 3.13 0.82 0.22", "Ga 37 (4 O) 3.22 0.12 0.11", "O 142 (Ga2Zn) 3.30 0.61 0.47", "O 102 (InGaZn2) 3.43 0.34 0.21", "O 85 (Ga2Zn) 3.48 0.55 0.40", "O 143 (InGa2) 3.57 0.03 0.02", "O 94 (InGa2) 3.59 0.30 0.02", "O 74 (In2GaZn) 3.61 0.00 0.12", "Ga 20 (4 O) 3.61 0.02 0.09", "O 161 (InGa2) 3.62 -0.08 0.08"]}, "initial-state_shifts_in_r²SCAN_of_the_cell's_98_O": {"mean_change_from_the_perfect_film_of_the_13_within_4_Å_eV": 0.24, "greatest_eV": {"here": 1.09, "at_the_same_sites_in_the_perfect_film": 1.08}, "number_over_+0.8_eV": {"here": 8, "at_the_same_sites_in_the_perfect_film": 3}}, "rough_addition_to_the_shifts_beside_the_defect_if_it_were_alone,_with_no_background_or_free_carriers,_as_a_point_charge_in_the_film's_calculated_static_permittivity_eV": 0.42, "mean_seconds_for_one_hole_on_16_vCPUs,_with_the_last_two_starting_from_r²SCAN's_orbitals": {"the start in PBEsol": 248, "r²SCAN": 408, "LAK": 406, "HSE06": 2338}, "run_times": ["r²SCAN ground state, with core levels and field gradients, in VASP, 2 runs (170 to 171 atoms): 1,027 to 1,251 s each on 16 vCPUs (AMD EPYC, Intel Xeon).", "single points with a core hole in r²SCAN, then LAK, then HSE06, in VASP, 2 runs (170 atoms): 3,302 to 3,502 s each on 16 vCPUs (AMD EPYC, Intel Xeon).", "LAK ground state, with core levels and field gradients, in VASP (170 atoms): 748 s on 16 vCPUs (AMD EPYC).", "HSE06 ground state, with core levels and field gradients, in VASP (170 atoms): 3,055 s on 16 vCPUs (Intel Xeon)."]}